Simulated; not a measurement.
{"fragment": "Al(N(CH3)2)Cl2", "formula": "AlC2H6NCl2", "face": "η₂-CuAl(001)", "about": "Part of a network of reactions for the thermal atomic layer deposition of CuAl on itself. The slab was cut from the crystal at rev-vdW-DF2's lattice (a = 12.064, b = 4.085, c = 6.914 Å), and is 11.3 Å thick, with its lowest 70% of atoms held and Al and Cu outermost. That cell is monoclinic, with β = 124.9°. In rev-vdW-DF2 it had the lowest surface energy of 43 endings of 6 low-index faces that aren't polar, each in its smallest cell, at chemical potentials midway between those of the film's equilibria with its two neighbouring solids. In rev-vdW-DF2's tests of this slab with Cl, CO and an adatom, a finer k-mesh than the energies' moved an energy of adsorption by up to 0.02 eV (1.6%), a wider cell (where the site was the same) by 0.01 eV (1.1%), and more held layers by 0.05 eV (3.6%), where the percentages are of those energies' mean size. The film is taken to be this form of the crystal, though it may grow in another, or be amorphous.", "method": "Plane-wave PAW DFT. rev-vdW-DF2 made the structures and vibrations, from starts that learned potentials proposed, and r²SCAN+rVV10, optB88-vdW and RPBE are single points on those structures. optB88-vdW is close kin to rev-vdW-DF2, so their agreement shows little, and RPBE has no dispersion, so it binds large fragments too weakly. A star marks what is adsorbed. Each fragment is alone in its cell on a clean face, where a film that grows is crowded and rough. Energies are electronic, with no zero-point energy unless they say so. The slab is Al60Cu55, with its lowest 80 atoms held, in a cell of 1.23 nm² by 27.5 Å, with a dipole correction. Its k-mesh is 2×2 shifted for structures and 3×3 shifted for energies, which are extrapolated from a Gaussian smearing of 0.2 eV. Each energy had a search for lower electronic states. rev-vdW-DF2's also tested for a magnet, and the other methods have spin only where it found one. Free molecules and solids were relaxed in rev-vdW-DF2 too, in cells and meshes of their own, and each method has one cutoff for them and the slab. Atoms count as bonded within 1.22 times the sum of their covalent radii plus 0.1 Å, and hollows of different stacking aren't told apart. Wavenumbers are with the slab held still, so by the reduced mass the stretch of a bond to one of its atoms is too low, by up to about half where that atom is much the lighter.", "search": "The learned potential PET-MAD relaxed 112 starts, which were made by docking it at random sites. It then tried 96 changes to the lowest. Another learned potential relaxed 144 more starts. DFT relaxed 5 of the proposed structures.", "known_errors": ["Against 9 binding energies of H, O and small molecules on Ru, Rh and Ir, derived from measurements, the mean absolute error was 0.33 eV (29% of the mean size) in rev-vdW-DF2, 0.49 (43%) in r²SCAN+rVV10, 0.33 (29%) in optB88-vdW and 0.29 (25%) in RPBE. In rev-vdW-DF2, all of them were too strong. RPBE's error is mostly that of NH₃ and two alkanes, which it binds too weakly or not at all. In rev-vdW-DF2, 7 differences between them of over 0.2 eV (0.61 on average) were 25% off, and 100% had the right sign. So rev-vdW-DF2 missed our pass mark (0.2 eV and 25%, with differences under 50% off and 85% right in sign). Trends between faces are barely tested. No measured case had a halogen, a precursor or a large ligand, or was on Mo or a compound.", "In all 26 whole reactions that were checked against tabulated enthalpies (of metal halides, carbonyls and RuO₄), all four methods put the way from the gaseous precursor to the film too far uphill, by a mean 1.6 to 1.9 eV a molecule (47% to 57% of the mean size). Their spread doesn't show this error, and how it's shared among the steps is unknown.", "A random 75 early fragments were searched again, about three times as hard and from another seed. In rev-vdW-DF2 that found a state over 0.1 eV lower (3% of a mean formation energy) in 6 of them, by at most 0.8 eV. The larger ones among them had had about 50 to 65 starts on PET-MAD, where later ones have 112."], "first_starts_that_became_something_else_on_PET-MAD": {"Al(N(CH3)2)Cl* + Cl*": 5}, "adsorption_energy_eV": {"reaction": "Al(N(CH3)2)Cl2(g) → Al(N(CH3)2)Cl2*", "rev-vdW-DF2": -2.65, "r²SCAN+rVV10": -2.87, "optB88-vdW": -2.74, "RPBE": -1.49, "range": "1.38 eV, 57% of their mean size (0.22 eV without RPBE)", "signs": "agree"}, "formation_energy_eV": {"reaction": "Al(solid) + 2 CH4(g) + NH3(g) + 2 HCl(g) → Al(N(CH3)2)Cl2* + 3.5 H2(g)", "rev-vdW-DF2": -3.19, "r²SCAN+rVV10": -3.25, "optB88-vdW": -3.58, "RPBE": -1.47, "range": "2.11 eV, 73% of their mean size (0.39 eV without RPBE)", "signs": "agree"}, "desorption": {"about": "Whole, by detailed balance with an ideal gas, assuming that every collision sticks with no barrier, on 15 sites a nm². It may react sooner. The adsorbate's atoms vibrate harmonically on a rigid slab, with imaginary modes and those under 50 cm⁻¹ raised to that, which understates the entropy of what is loosely bound.", "°C": [200, 300, 400], "rev-vdW-DF2_zero_point_change_on_adsorbing_eV": 0.03, "free_energy_of_adsorption_at_10_Pa_eV": {"rev-vdW-DF2": [-1.21, -0.93, -0.64], "r²SCAN+rVV10": [-1.44, -1.15, -0.87], "optB88-vdW": [-1.3, -1.02, -0.73], "RPBE": [-0.06, 0.23, 0.51]}, "log10_rate_constant_per_s": {"rev-vdW-DF2": [-9.1, -4.4, -1.1], "r²SCAN+rVV10": [-11.5, -6.3, -2.7], "optB88-vdW": [-10.1, -5.1, -1.7], "RPBE": [3.2, 5.8, 7.6], "range": [14.7, 12.1, 10.3], "range_without_RPBE": [2.4, 1.9, 1.6]}}, "in_rev-vdW-DF2": {"bonded": "Al to 2 Al and 1 Cu; N to 1 Al; Cl to 1 Al", "bonds_to_the_slab_Å": {"Al1–Cu(s)": [2.36], "Al1–Al(s)": [2.86, 3.04], "N6–Al(s)": [2.02], "Cl11–Al(s)": [2.4]}, "own_bonds_Å": {"Al1–N6": 1.98, "C2–N6": 1.49, "N6–C7": 1.48, "Al1–Cl11": 2.33, "Al1–Cl12": 2.14}, "bader_charge_e": -0.42, "bader_charges_e": {"Al1": 2.14, "C2": 0.28, "N6": -1.5, "C7": 0.3, "Cl11": -0.87, "Cl12": -0.82}, "work_function_eV": {"clean": 4.09, "with_it": 4.27}, "d_band_centre_of_the_bonded_atoms_when_clean_eV": -3.45, "largest_move_of_a_slab_atom_Å": 0.27, "wavenumbers_cm-1": "42 57 72 86 130 147 166 189 198 208 248 260 286 331 341 453 489 518 881 1012 1077 1086 1139 1201 1387 1407 1416 1429 1434 1448 2902 2914 2964 2982 2994 3003", "poses_and_their_eV_above_it_on_the_structures_mesh": [["Al to 2 Al and 1 Cu; N to 1 Al; Cl to 1 Al", 0.0], ["Al to 2 Al and 1 Cu; N to 1 Al; Cl to 1 Al", 0.03], ["Al to 1 Al; N to 1 Al; Cl to 1 Al", 0.04], ["Al to 2 Al and 1 Cu; N to 1 Al; Cl to 1 Al", 0.12], ["Al to 2 Al and 1 Cu; N to 1 Al; Cl to 1 Al", 0.26]], "structure_Å": "Al1 0.00 0.00 2.17; C2 2.59 -0.94 3.01; H3 3.69 -0.95 2.85; H4 2.38 -0.81 4.08; H5 2.20 -1.92 2.69; N6 1.97 0.15 2.22; C7 2.52 1.44 2.71; H8 3.61 1.48 2.54; H9 2.06 2.29 2.18; H10 2.32 1.56 3.78; Cl11 -0.80 2.17 2.45; Cl12 -0.68 -1.06 3.90; Cu(s) -0.43 -0.49 -0.09; Al(s) 2.09 -0.22 0.24; Al(s) -1.41 1.79 0.16"}, "run_times": ["a search for a fragment's poses with the learned potential PET-MAD (127 atoms): 901 s on 16 vCPUs (AMD EPYC).", "relaxations with a learned potential, and not DFT (127 atoms): 22 s on one shared H100.", "rev-vdW-DF2 relaxation of a slab, 6 runs (115 to 127 atoms): 109 to 308 s each on 16 vCPUs (AMD EPYC, Intel Xeon).", "rev-vdW-DF2 single point on a slab, with a search for lower electronic states, 4 runs (115 to 127 atoms): 61 to 909 s each on 16 vCPUs (AMD EPYC, Intel Xeon).", "r²SCAN+rVV10 single point on a slab, with a search for lower electronic states, 2 runs (115 to 127 atoms): 171 to 291 s each on 16 vCPUs (AMD EPYC).", "optB88-vdW single point on a slab, with a search for lower electronic states, 2 runs (115 to 127 atoms): 71 to 266 s each on 16 vCPUs (AMD EPYC, Intel Xeon).", "RPBE single point on a slab, with a search for lower electronic states, 2 runs (115 to 127 atoms): 43 to 84 s each on 16 vCPUs (AMD EPYC).", "rev-vdW-DF2 force constants of an adsorbate by finite differences in the DFT code, 2 runs (127 atoms): 763 to 1,468 s each on 16 vCPUs (AMD EPYC)."]}